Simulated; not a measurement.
{"material": "amorphous SiO₂/largely crystalline HfO₂ with an oxide layer of 75% Sr and 25% La", "family": "dipole layers between amorphous silica and largely crystalline hafnia", "design": {"dopant": "La", "codopant": "Sr", "share": 75}, "added_cations_1e14_per_cm2": {"La": 1.81, "Sr": 5.44}, "method": "Learned potentials made this structure. NEP89 quenched the two films, and PET-MAD relaxed them, and then, with every mass set to 25 u, melted the middle of the stack at 5000 K, held it at 3200 K for 4.5 ps, cooled it to 1400 K in 9 ps and then to 100 K, and relaxed it. r²SCAN at 500 eV (PAW, Γ point, dipole correction) then relaxed it for up to 12 steps, towards 0.12 eV/Å. Atoms tagged 0 stayed where the potentials put them, and those tagged 2 moved as one body. The undoped stacks' and crystalline oxides' values were calculated beforehand in the DFT code, with the same PAW files. A threshold shift is the vacuum step of a blank, which is the same stack with a layer of HfO₂, less this stack's.", "check_against_measurements": "This method missed its check: for six elements, differences between mean shifts were 0.32 V off, where 0.25 was allowed and predicting no change gives 0.44. That supports a large change's direction, and not its size. The other quantities are unchecked. Measured with Sr alone, in other stacks: the most negative of five caps of unknown dose (Kirsch et al., Applied Physics Letters, 2008), whose shifts were 0.25 to 0.6 V in size (Sivasubramani et al., VLSI Symposium 2007).", "limits": "There is no silicon channel, gate metal or fixed charge, and the layer was put at the interface by hand. The potentials have no explicit long-range electrostatics. PET-MAD's energies favour large dipoles more than r²SCAN's do, so it probably exaggerates differences between layers. The slab's free faces can set its gap. The melt's height is fixed by an assumed volume for each oxide, which the added thickness mostly repeats.", "note": "This is one small glass. Its step scatters from glass to glass by 0.6 to 1.2 V, depending on the layer, so only the mean of many is a prediction. A state's shares are as the DFT code divides it among the atoms, and another division would give other shares.", "zero_of_the_shifts": "The blank only adds HfO₂ to HfO₂, which should shift nothing, yet its vacuum step lies 0.26 ± 0.05 V from that of the stack with no layer, for an unknown cause. So the zero of these shifts is unsure by about that much, and those from the blank were mostly more negative than the measured ones.", "threshold_shift_of_all_cells_V": {"mean": -1.017, "standard_error": 0.077, "cells": 128, "mean_from_the_stack_with_no_layer": -0.752}, "r2SCAN": {"vacuum_step_hafnia_less_silica_eV": -0.954, "slab_gap_eV": 4.028, "highest_filled_state_shares": {"Si": 0.05, "O": 0.94, "Hf": 0.0, "Sr": 0.01, "La": 0.0}, "lowest_empty_state_shares": {"Si": 0.0, "O": 0.44, "Hf": 0.55, "Sr": 0.01, "La": 0.01}, "threshold_shift_V": -0.573, "largest_force_left_eV_per_angstrom": 0.084, "dopants": {"La": {"effective_coordination_number": 5.48, "oxygen_bond_angstrom": 2.438, "share_of_its_oxygens_on_Si": 0.2, "share_of_its_oxygens_on_Hf": 0.8}, "Sr": {"effective_coordination_number": 5.5, "oxygen_bond_angstrom": 2.553, "share_of_its_oxygens_on_Si": 0.69, "share_of_its_oxygens_on_Hf": 0.5}}, "Si_O_Si_bridges": 40, "oxygens_on_one_Si": 16, "O_O_bonds": 0}, "structure_from_the_learned_potentials": {"cell_angstrom": [10.5, 10.5, 29.0], "elements": "Si Si O O Si O Si O Si Si O O O O O O Si O O Si O O Si O O O O O Si O O O O Si O O Si Si O O Si O Si Si O O Si Si O O O O O O Si O O O O O O O Si O O Si O Si Si O O Si O O O Hf Hf O Hf Hf O Hf Hf O O O O O O Hf O O O O O O O O O Hf Hf O O O Hf Hf O O O Hf O O O O Hf O Hf O O Hf Hf O Hf Hf Hf Hf O O O O O Hf O Hf O O O O O Hf O O O Hf Sr O O O Sr Sr O O O Sr Sr O O La Sr La O", "tags": "10101111000111100010000110110000000110011110001110101001110001100001000111221222111212212211122122212112111212222121112212112121112222112121112211111111111111111", "positions_angstrom": [[0.12, 1.927, 12.342], [3.743, 7.962, 6.074], [0.619, 4.715, 17.086], [6.683, 7.696, 7.969], [10.341, 7.423, 13.588], [1.268, 7.801, 9.444], [4.91, 9.918, 12.041], [2.704, 5.622, 9.145], [7.82, 4.75, 7.127], [2.595, 2.684, 7.404], [5.491, 1.182, 6.24], [5.968, 10.182, 13.19], [5.99, 2.777, 12.068], [5.726, 10.164, 10.606], [1.395, 1.344, 13.278], [7.615, 5.301, 8.646], [2.109, 6.927, 8.384], [10.08, 1.79, 8.24], [6.014, 6.762, 10.381], [6.416, 6.373, 8.854], [4.412, 10.348, 8.202], [3.906, 3.559, 7.723], [4.159, 0.345, 6.666], [7.037, 8.349, 15.177], [4.279, 8.431, 11.741], [9.396, 4.462, 6.964], [3.291, 2.875, 12.26], [4.233, 1.638, 10.269], [6.806, 7.455, 6.357], [1.114, 6.364, 7.252], [6.284, 1.548, 8.737], [2.072, 2.208, 8.84], [2.573, 7.153, 5.222], [4.028, 4.717, 8.844], [5.128, 5.672, 8.191], [0.475, 1.355, 10.822], [10.494, 8.847, 9.19], [6.64, 1.864, 7.171], [7.368, 5.939, 6.102], [10.344, 9.088, 13.566], [0.23, 3.761, 15.765], [9.433, 1.1, 13.112], [7.201, 7.132, 14.141], [9.496, 8.738, 6.429], [3.752, 9.564, 5.774], [1.523, 3.654, 6.73], [3.03, 1.608, 13.276], [0.772, 1.29, 9.228], [4.513, 4.155, 10.254], [0.493, 5.216, 5.034], [6.397, 7.448, 12.764], [6.892, 3.44, 6.894], [10.354, 3.479, 12.332], [9.544, 8.254, 7.99], [1.056, 6.641, 5.66], [9.761, 9.08, 10.559], [0.932, 10.198, 8.891], [4.263, 0.242, 17.084], [3.296, 7.754, 7.638], [2.926, 1.389, 6.513], [8.011, 1.134, 6.774], [1.592, 3.806, 14.916], [4.641, 2.897, 11.261], [10.473, 7.84, 5.477], [5.292, 7.533, 5.742], [9.605, 1.288, 6.746], [10.063, 10.273, 6.364], [5.156, 0.642, 9.427], [0.107, 3.94, 6.026], [7.954, 8.522, 5.887], [10.096, 2.412, 5.638], [5.152, 6.981, 11.793], [0.908, 2.238, 20.393], [3.505, 8.907, 19.19], [2.056, 4.022, 22.149], [8.775, 0.521, 23.531], [10.482, 6.933, 16.759], [4.774, 7.527, 21.955], [3.529, 0.523, 23.54], [6.19, 2.273, 22.43], [1.615, 5.666, 20.412], [2.536, 9.802, 17.213], [8.385, 1.783, 17.049], [10.026, 4.025, 21.945], [8.582, 8.911, 18.944], [10.025, 0.524, 21.948], [4.825, 2.277, 23.907], [0.765, 9.08, 20.322], [4.774, 0.527, 21.953], [0.942, 5.773, 22.43], [5.92, 4.732, 17.624], [8.18, 5.67, 19.962], [6.247, 2.528, 20.184], [10.023, 7.524, 21.945], [2.055, 7.525, 22.15], [3.812, 1.822, 14.638], [10.073, 2.276, 23.905], [7.633, 9.274, 23.954], [7.632, 5.769, 23.959], [9.03, 7.438, 20.062], [6.189, 9.273, 22.432], [8.431, 0.219, 15.671], [6.134, 8.028, 17.843], [2.382, 2.274, 23.966], [1.896, 7.528, 19.437], [0.179, 0.558, 19.755], [5.568, 5.675, 20.302], [2.383, 9.274, 23.965], [3.518, 3.393, 19.017], [3.527, 7.524, 23.542], [7.304, 0.523, 22.139], [4.775, 4.031, 21.955], [2.054, 0.524, 22.152], [10.48, 6.807, 18.914], [0.942, 2.273, 22.434], [8.472, 6.608, 16.925], [3.511, 4.742, 20.293], [1.505, 0.451, 18.316], [10.074, 9.27, 23.905], [8.778, 7.52, 23.531], [6.793, 4.272, 19.36], [7.631, 2.271, 23.954], [10.348, 0.076, 14.962], [5.144, 7.655, 19.432], [0.941, 9.273, 22.433], [7.826, 8.928, 17.03], [7.305, 4.023, 22.14], [1.696, 10.176, 15.501], [3.541, 6.326, 19.007], [6.053, 9.2, 20.354], [7.301, 7.521, 22.147], [3.527, 4.023, 23.541], [10.073, 5.771, 23.902], [8.778, 4.021, 23.53], [1.776, 7.851, 17.444], [6.916, 0.374, 17.567], [4.824, 5.774, 23.917], [7.062, 2.79, 15.745], [2.381, 5.774, 23.961], [7.535, 4.85, 16.364], [0.55, 6.741, 14.87], [8.271, 3.697, 18.0], [4.826, 9.276, 23.911], [6.187, 5.771, 22.438], [10.315, 4.118, 19.354], [0.682, 6.987, 12.313], [3.528, 0.231, 12.444], [4.171, 5.9, 12.34], [8.165, 9.576, 12.181], [1.645, 9.084, 11.716], [9.86, 8.834, 16.36], [10.272, 2.137, 16.064], [8.738, 7.079, 13.531], [1.933, 4.98, 12.763], [3.364, 4.002, 16.697], [6.811, 5.64, 14.64], [9.23, 1.362, 18.792], [5.187, 0.577, 19.295], [7.957, 3.618, 13.203], [5.749, 0.715, 15.306], [9.296, 4.381, 15.261]]}, "structure_after_r2SCAN": {"cell_angstrom": [10.5, 10.5, 29.0], "elements": "Si Si O O Si O Si O Si Si O O O O O O Si O O Si O O Si O O O O O Si O O O O Si O O Si Si O O Si O Si Si O O Si Si O O O O O O Si O O O O O O O Si O O Si O Si Si O O Si O O O Hf Hf O Hf Hf O Hf Hf O O O O O O Hf O O O O O O O O O Hf Hf O O O Hf Hf O O O Hf O O O O Hf O Hf O O Hf Hf O Hf Hf Hf Hf O O O O O Hf O Hf O O O O O Hf O O O Hf Sr O O O Sr Sr O O O Sr Sr O O La Sr La O", "tags": "10101111000111100010000110110000000110011110001110101001110001100001000111221222111212212211122122212112111212222121112212112121112222112121112211111111111111111", "positions_angstrom": [[0.292, 1.77, 12.358], [3.743, 7.962, 6.074], [0.894, 4.454, 16.951], [6.683, 7.696, 7.969], [10.555, 7.226, 13.468], [1.287, 7.814, 9.428], [5.066, 9.83, 12.02], [2.71, 5.626, 9.143], [7.82, 4.75, 7.127], [2.595, 2.684, 7.404], [5.491, 1.182, 6.24], [6.169, 10.072, 13.131], [6.124, 2.729, 11.924], [5.763, 10.109, 10.549], [1.584, 1.157, 13.263], [7.615, 5.301, 8.646], [2.109, 6.927, 8.384], [10.08, 1.79, 8.24], [6.056, 6.72, 10.387], [6.416, 6.373, 8.854], [4.412, 10.348, 8.202], [3.906, 3.559, 7.723], [4.159, 0.345, 6.666], [7.348, 8.14, 15.112], [4.43, 8.337, 11.799], [9.396, 4.462, 6.964], [3.449, 2.788, 12.32], [4.24, 1.606, 10.257], [6.806, 7.455, 6.357], [1.114, 6.364, 7.252], [6.284, 1.548, 8.737], [2.072, 2.208, 8.84], [2.573, 7.153, 5.222], [4.028, 4.717, 8.844], [5.128, 5.672, 8.191], [0.591, 1.245, 10.812], [10.519, 8.855, 9.171], [6.64, 1.864, 7.171], [7.368, 5.939, 6.102], [10.569, 8.886, 13.53], [0.49, 3.476, 15.662], [9.622, 0.928, 13.12], [7.446, 6.907, 14.085], [9.496, 8.738, 6.429], [3.752, 9.564, 5.774], [1.523, 3.654, 6.73], [3.214, 1.495, 13.304], [0.793, 1.261, 9.208], [4.484, 4.126, 10.253], [0.493, 5.216, 5.034], [6.558, 7.272, 12.778], [6.892, 3.44, 6.894], [10.529, 3.323, 12.344], [9.544, 8.254, 7.99], [1.056, 6.641, 5.66], [9.83, 9.095, 10.551], [0.946, 10.188, 8.799], [4.523, 0.073, 17.056], [3.296, 7.754, 7.638], [2.926, 1.389, 6.513], [8.011, 1.134, 6.774], [1.84, 3.497, 14.796], [4.718, 2.854, 11.232], [10.473, 7.84, 5.477], [5.292, 7.533, 5.742], [9.605, 1.288, 6.746], [10.063, 10.273, 6.364], [5.172, 0.62, 9.424], [0.107, 3.94, 6.026], [7.954, 8.522, 5.887], [10.096, 2.412, 5.638], [5.27, 6.881, 11.841], [1.294, 1.846, 20.281], [3.88, 8.588, 19.061], [2.456, 3.672, 22.046], [9.176, 0.171, 23.428], [10.841, 6.643, 16.649], [5.174, 7.176, 21.852], [3.929, 0.173, 23.437], [6.59, 1.922, 22.327], [1.981, 5.318, 20.304], [2.864, 9.486, 17.108], [8.685, 1.511, 17.008], [10.427, 3.675, 21.841], [9.007, 8.644, 18.87], [10.426, 0.174, 21.845], [5.225, 1.926, 23.804], [1.14, 8.732, 20.225], [5.175, 0.176, 21.849], [1.343, 5.423, 22.327], [6.3, 4.469, 17.605], [8.586, 5.37, 19.883], [6.63, 2.197, 20.087], [10.424, 7.174, 21.842], [2.455, 7.175, 22.047], [4.051, 1.654, 14.65], [10.473, 1.925, 23.802], [8.033, 8.924, 23.851], [8.033, 5.419, 23.856], [9.433, 7.136, 19.973], [6.59, 8.923, 22.329], [8.748, -0.057, 15.641], [6.521, 7.708, 17.757], [2.782, 1.923, 23.863], [2.271, 7.187, 19.321], [0.466, 0.202, 19.661], [5.964, 5.344, 20.216], [2.784, 8.924, 23.862], [3.859, 3.062, 18.91], [3.928, 7.173, 23.439], [7.705, 0.173, 22.036], [5.175, 3.68, 21.852], [2.455, 0.173, 22.049], [10.854, 6.496, 18.796], [1.342, 1.922, 22.331], [8.83, 6.344, 16.823], [3.894, 4.396, 20.188], [1.711, 0.061, 18.15], [10.474, 8.919, 23.802], [9.179, 7.169, 23.428], [7.202, 3.96, 19.299], [8.032, 1.92, 23.85], [10.678, -0.177, 14.959], [5.52, 7.321, 19.331], [1.341, 8.922, 22.33], [8.19, 8.664, 16.97], [7.705, 3.673, 22.037], [2.065, 9.879, 15.375], [3.918, 6.007, 18.949], [6.443, 8.846, 20.261], [7.702, 7.171, 22.044], [3.928, 3.673, 23.438], [10.474, 5.42, 23.799], [9.178, 3.67, 23.426], [2.148, 7.518, 17.316], [7.233, 0.074, 17.516], [5.225, 5.424, 23.813], [7.305, 2.495, 15.726], [2.782, 5.424, 23.858], [7.85, 4.607, 16.307], [0.77, 6.462, 14.703], [8.649, 3.435, 17.9], [5.227, 8.925, 23.808], [6.588, 5.42, 22.335], [10.72, 3.766, 19.252], [0.881, 6.878, 12.16], [3.712, 0.148, 12.444], [4.297, 5.798, 12.393], [8.362, 9.403, 12.297], [1.799, 9.025, 11.668], [10.231, 8.574, 16.293], [10.582, 1.857, 16.026], [8.952, 6.88, 13.4], [2.068, 4.866, 12.738], [3.669, 3.43, 16.499], [7.094, 5.411, 14.596], [9.541, 1.111, 18.748], [5.516, 0.251, 19.254], [8.134, 3.377, 13.118], [6.033, 0.464, 15.307], [9.543, 4.053, 15.163]]}, "run_times": ["melt and quench of 2 cells with the learned potential PET-MAD, 64 runs (161 atoms): 2,054 to 5,359 s each on 4 vCPUs (AMD EPYC, Intel Xeon).", "r²SCAN relaxation, 128 runs (161 atoms): 134 to 1,491 s each on 16 vCPUs (AMD EPYC, Intel Xeon).", "HSE06 single point, 4 runs (161 atoms): 350 to 534 s each on 16 vCPUs (AMD EPYC)."]}